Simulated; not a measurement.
{"formula": "Cu3VTe3Se", "space_group": "R3m", "property": "effective masses", "method": {"name": "r²SCAN without spin–orbit coupling or phonons, as the bare bands' conductivity masses, averaged over each edge's carriers at 300 K", "program": "The DFT code and BoltzTraP2 26.3.1", "known_error": "In our tests against HSE06 with spin–orbit coupling, r²SCAN's mean masses were 8% off for the electrons of 12 semiconductors and 13% off for the holes of nine, which were mostly too light."}, "notes": ["A carrier's mass is the harmonic mean over directions.", "The distance to the next band is the least at one k-point, among the states within 0.1 eV of the edge.", "Spin–orbit coupling on its heavy atoms can change the masses markedly.", "Coordinates of k are in the reciprocal axes of the conventional cell.", "The remaining notes are on the crystal's structure and ground state.", "r²SCAN puts Cu's and Ag's filled d levels too high, so such a compound's gap is typically 0.6 to 1.1 eV too narrow, and can close."], "caution": "Some of these results are doubtful; see the notes after them.", "structure": {"cell": {"a": 8.174, "c": 10.265}, "sites": [["Cu", "9b", 0.1638, 0.8362, 0], ["V", "3a", 0, 0, 0.1662], ["Te", "9b", 0.1704, 0.8296, 0.2496], ["Se", "3a", 0, 0, 0.9379]], "relaxed_in": "r²SCAN", "starting_structure": "a calculated one from the Materials Project"}, "values": {"electron_mass_mₑ": 2.2, "electron_masses_by_direction_mₑ": {"in the ab plane": 2.2, "along c": 2.2}, "electron_density_of_states_mass_mₑ": 4.6, "effective_density_of_conduction_states_at_300_K_per_cm3": 2.5e+20, "conduction_bottom_at": "zone-boundary point k = (0.5, 0, 0.5)", "distance_to_the_next_conduction_band_eV": 0.0, "hole_mass_mₑ": 0.48, "hole_masses_by_direction_mₑ": {"in the ab plane": 0.41, "along c": 0.74}, "hole_density_of_states_mass_mₑ": 0.46, "effective_density_of_valence_states_at_300_K_per_cm3": 7.9e+18, "valence_top_at": "zone-boundary point k = (0, 0, 1.5)", "distance_to_the_next_valence_band_eV": 0.13}, "ground_state": {"method": "r²SCAN", "program": "dft", "energy_above_hull_meV_per_atom": 2, "magnetic_order": "none"}, "notes_on_the_results": {"notes": ["HSE06 puts the conduction bottom at zone-boundary point k = (0, 0.5, 1), so the electrons' masses may differ from these."]}, "run_times": {"this_property": ["r²SCAN single point with band energies, 2 runs (8 atoms, 108 k-points): 16 s (bands at 35 k-points) and 17 s (bands at 31 k-points) on 4 vCPUs (AMD EPYC).", "r²SCAN single point with band energies, 4 runs (8 atoms, 108 k-points): from 14 s (bands at 259 k-points) to 26 s (bands at 320 k-points) on 16 vCPUs (AMD EPYC), summing to 76 s.", "BoltzTraP2, band interpolation and Boltzmann transport (8 atoms, 6 bands, 503 irreducible k-points): 21 s on 4 vCPUs (AMD EPYC).", "Together these used 24 vCPU-minutes."]}}